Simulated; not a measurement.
{"formula": "Sr2ZnWO6", "space_group": "P2_1/c", "property": "Bader charges", "method": {"name": "r²SCAN, with Bader's analysis of the density", "program": "our DFT code", "known_error": "In our tests on over 100 crystals, our DFT code's and VASP's mean charges of an element differed by 0.01 e in the median, and by about 0.3 e at most, in perchlorates, where our DFT code's match a calculation with all the electrons."}, "notes": ["A Bader charge is not an oxidation state: in a salt it's usually smaller, and in an alloy it also counts how the atoms share the space.", "Our own script averages the atoms' charges, and gives any maximum of the density on a bond between two like atoms of a non-metal or metalloid to those atoms.", "The values leave out spin–orbit coupling.", "The remaining notes are on the crystal's structure and ground state.", "In a wide-gap oxide of Ti, V, Nb, Ta, Mo or W, the gap in r²SCAN is typically 0 to 15% below the measured edge of absorption, by our tests.", "With spin–orbit coupling a gap in r²SCAN is usually too narrow, so it needn't be nearer the real one than the gap without."], "structure": {"cell": {"a": 5.627, "b": 5.606, "c": 9.713, "beta": 125.34}, "sites": [["Sr", "4e", 0.2524, 0.017, 0.7495], ["Zn", "2a", 0, 0, 0], ["W", "2d", 0.5, 0, 0.5], ["O", "4e", 0.2077, 0.0062, 0.2609], ["O", "4e", 0.2666, 0.7172, 0.0274], ["O", "4e", 0.3124, 0.2372, 0.0277]], "relaxed_in": "r²SCAN", "starting_structure": "a measured one from the Crystallography Open Database"}, "values": {"mean_charges_e": {"Sr": 1.64, "Zn": 1.41, "W": 3.11, "O": -1.3}, "mean_basin_volumes_Å3": {"Sr": 15.8, "Zn": 8.4, "W": 8.4, "O": 12.8}}, "ground_state": {"method": "r²SCAN", "program": "our DFT code", "energy_above_hull_meV_per_atom": 0, "magnetic_order": "none"}, "run_times": {"this_property": ["Our DFT code, r²SCAN single point with Bader charges (20 atoms, 150 k-points): 14 s on 16 vCPUs (AMD EPYC)."]}}